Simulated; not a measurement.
{"formula": "Rb2TaI2Br4", "space_group": "Fmmm", "property": "band gap", "method": {"name": "HSE06, without phonons or spin–orbit coupling", "program": "our DFT code", "known_error": "In our one test on a magnet of a 4d or 5d metal HSE06's gap was about 2 eV wider than the measured one, and in 44 magnetic insulators of 3d metals it missed by 0.7 eV on average."}, "notes": ["Whether the gap is direct is judged in the zone of the magnetic cell, which is twice as large as the crystal's primitive cell and folds its bands.", "Spin–orbit coupling, which is left out, may narrow this gap.", "In our tests on 207 iodides, it took 0.2 eV off the gap in the median, and up to 0.5.", "An atomic sphere holds only a third to three quarters of a 4d or 5d ion's spin.", "The remaining notes are on the crystal's structure and ground state.", "The magnetic orders were compared without spin–orbit coupling, which is strong on Ta, and can change which is lowest.", "r²SCAN+rVV10 can choose the wrong magnetic order, or give one to a crystal that really has none."], "structure": {"cell": {"a": 10.167, "b": 11.055, "c": 11.286}, "sites": [["Rb", "8f", 0.25, 0.25, 0.25], ["Ta", "4a", 0, 0, 0], ["I", "8i", 0, 0, 0.2495], ["Br", "8g", 0.2476, 0, 0], ["Br", "8h", 0, 0.2348, 0]], "relaxed_in": "r²SCAN+rVV10", "starting_structure": "a calculated one, made by putting other elements into a structure from the Materials Project or the Crystallography Open Database and relaxing it with the learned potential PET-OMat"}, "values": {"band_gap_eV": 1.2, "gap_type": "direct", "least_direct_gap_eV": 1.2, "band_gap_with_spin_orbit_eV": null, "sizes_of_the_largest_moments_within_atomic_spheres_μB": {"Ta": 0.6}}, "ground_state": {"method": "r²SCAN+rVV10", "program": "our DFT code", "energy_above_hull_meV_per_atom": 3, "band_gap_eV": 0.37, "band_gap_with_spin_orbit_eV": 0.37, "magnetic_order": "antiferromagnetic"}, "repeats": [{"of": "relaxation and ground state", "report": ["Where the record gives no value, any figure that this repeat has for it isn't a value either.", "VASP relaxed Rb₂TaI₂Br₄ again in r²SCAN+rVV10, from our DFT code's structure but with its own starting spins, with VASP's own PAW files and energies of the elements. Our DFT code's values are in brackets.", "It has space group Fmmm, with a = 10.200 Å (10.167 Å), b = 11.066 Å (11.055 Å), c = 11.293 Å (11.286 Å), and no atom shifted by more than 0.008 Å within the cell.", "Formation energy: −1.357 eV per atom (−1.357).", "Volume: 35.41 Å³ per atom (35.24).", "Gap in r²SCAN+rVV10: 0.38 eV (0.37).", "Net moment: 0.00 μB per formula unit (0.00).", "Largest site moment: 0.59 μB (0.58).", "Magnetism: antiferromagnetic, with no net moment. Spins are opposed in all of the Ta–Ta pairs at 7.52 Å and in none at 7.61 Å. The spins form alternating (010) layers, 5.5 Å apart. The moments within atomic spheres, whose radii are about 0.4 of each atom's shortest bond and so grow with it, are Ta ±0.59 μB. With these spins parallel, the net moment is 1.00 μB per formula unit, which counts the spin outside the spheres too.", "This is the lowest state found from six collinear starts. On the structure relaxed from parallel spins, rougher runs with fewer k-points give the states these energies in meV per Ta, by the share of Ta–Ta pairs that are opposed: this order (all at 7.53 Å and none at 7.61 Å), −8.2; none at 7.53 Å and all at 7.61 Å, −7.7; half at 7.53 Å and half at 7.61 Å, −4.0; parallel, 0. With each relaxed and with the full k-points, this state lies 8.2 meV per Ta below parallel spins. The list leaves out further states, from +0.4 up.", "VASP gave no result for the gap in HSE06, so that hasn't been repeated."], "run_times": {"this_calculation": ["The learned potential PET-OMat, finite-difference Hessian to precondition DFT's relaxation, 3 runs: from 6 s (9 atoms) to 6 s (18 atoms) on 4 vCPUs (AMD EPYC), summing to 18 s."]}}, {"of": "a hybrid functional", "report": ["Where the record gives no value, any figure that this repeat has for it isn't a value either.", "HSE06 couldn't be repeated in VASP. The electrons settled in another state on a coarse k-mesh in HSE06. There our DFT code itself has no gap, and VASP a gap of 0.06 eV."], "run_times": {"this_calculation": ["Our DFT code, HSE06 single point with band energies (18 atoms, 2 k-points, bands at 1 k-point, spin-polarised): 3.3 min on 16 vCPUs (Intel Xeon)."]}}], "notes_on_the_results": {"notes": ["HSE06 with spin–orbit coupling isn't set up here for magnets. The change that the coupling makes in r²SCAN+rVV10 would leave a gap of 1.20 eV, but what it does to this partly filled shell there needn't hold in HSE06."]}, "run_times": {"this_property": ["Our DFT code, HSE06 single point with band energies (18 atoms, 16 k-points, bands at 4 k-points, spin-polarised): 35 s on 32 vCPUs (Intel Xeon)."]}}